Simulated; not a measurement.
{"formula": "BaHoCo4O7", "space_group": "Cmc2_1", "property": "band gap", "method": {"name": "HSE06, without phonons or spin–orbit coupling", "program": "our DFT code", "known_error": "In our tests on 44 magnetic insulators of 3d metals, HSE06 missed the measured gap, mostly an edge of absorption, by 0.7 eV on average, and was usually too wide."}, "notes": ["Whether the gap is direct is judged in the zone of the magnetic cell, which is twice as large as the crystal's primitive cell and folds its bands.", "Real 4f levels can lie within the gap, and absorb light below it.", "The remaining notes are on the crystal's structure and ground state.", "Ho is calculated as trivalent, with its 4f electrons held in the core, so their moment and levels are left out. Its PAW file is pslibrary's, regenerated with an added f projector that was set by agreement with VASP.", "r²SCAN+U can choose the wrong magnetic order, or give one to a crystal that really has none.", "With a U, an order of the d orbitals can distort a crystal far more than it really does."], "structure": {"cell": {"a": 6.321, "b": 10.917, "c": 10.273}, "sites": [["Ba", "4a", 0, 0.1819, 0], ["Ho", "4a", 0, 0.1539, 0.3688], ["Co", "4a", 0, 0.3405, 0.6764], ["Co", "4a", 0, 0.4987, 0.4384], ["Co", "8b", 0.2454, 0.0977, 0.6914], ["O", "4a", 0, 0.0311, 0.7809], ["O", "4a", 0, 0.3348, 0.4848], ["O", "4a", 0, 0.4924, 0.2552], ["O", "8b", 0.2311, 0.4117, 0.0008], ["O", "8b", 0.2346, 0.2287, 0.2307]], "relaxed_in": "r²SCAN+U (U = 2.3 eV on Co)", "starting_structure": "a calculated one from the Materials Project"}, "values": {"band_gap_eV": 2.15, "gap_type": "indirect, but nearly direct", "least_direct_gap_eV": 2.16, "sizes_of_the_largest_moments_within_atomic_spheres_μB": {"Co": 2.86, "O": 0.14}}, "ground_state": {"method": "r²SCAN+U", "program": "our DFT code", "energy_above_hull_meV_per_atom": 9, "band_gap_eV": 1.06, "magnetic_order_without_4f_moments": "antiferromagnetic"}, "notes_on_the_results": {"notes": ["The remaining notes are on the crystal's structure and ground state.", "The crystal's relaxation began in space group P6_3mc with 26 atoms in the primitive cell, and didn't keep that symmetry."]}, "run_times": {"this_property": ["Our DFT code, HSE06 single point with band energies (52 atoms, 8 k-points, bands at 7 k-points, spin-polarised): 27 min on 32 vCPUs (AMD EPYC)."]}}